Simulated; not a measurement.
{"formula": "MnWO4", "space_group": "P2/c", "property": "the elastic constants, and the bulk, shear and Young's moduli", "method": {"name": "small strains, starting from the crystal as relaxed in revPBE", "program": "our DFT code", "run_in": "revPBE", "as_run": ["Our DFT code strained the relaxed crystal, in revPBE."], "by_quantity": ["bulk modulus: revPBE, Hill's mean"], "in_general": "The cell is strained slightly along each independent direction, its atoms are relaxed, and the elastic constants are read from the stresses, in the ground state's own method and magnetic order. The moduli are Hill's means for a dense polycrystal at 0 K. They say how a perfect crystal gives at first, and nothing of when it yields or breaks. Our DFT code, VASP or ABINIT gives the forces and stresses, and our own scripts fit the constants to them. Outside our DFT code they also relax the atoms, and they correct VASP's stress for its cutoff."}, "notes": ["Our DFT code strained the relaxed crystal, in revPBE."], "caution": "Some of these results are doubtful; see the notes after them.", "values": {"bulk_modulus_in_GPa": 103, "shear_modulus_in_GPa": 37, "Young's_modulus_in_GPa": 100}, "structure": {"cell": {"a": 4.85, "b": 5.899, "c": 5.039, "beta": 91.25}, "sites": [["Mn", "2e", 0, 0.1821, 0.25], ["W", "2f", 0.5, 0.6774, 0.25], ["O", "4g", 0.2471, 0.1316, 0.6016], ["O", "4g", 0.2887, 0.3943, 0.0591]], "relaxed_in": "revPBE", "starting_structure": "a measured one from the Crystallography Open Database"}, "notes_on_the_results": {"notes": ["Elastic constants in GPa (atoms relaxed under strains of about 1%, x along a and y in the plane of a and b): C₁₁ = 168, C₁₂ = 57.2, C₁₃ = 84.1, C₂₂ = 129, C₂₃ = 80.3, C₃₃ = 235, C₄₄ = 46.6, C₅₅ = 55.9, C₆₆ = 13.2, C₁₅ = 11.2, C₂₅ = 5.7, C₃₅ = 10.1, C₄₆ = −5.3.", "A polycrystal, by Hill's mean: bulk modulus 103 GPa, shear modulus 37.4 GPa, Young's modulus 100 GPa, Poisson's ratio 0.34. The crystal is so anisotropic that the mean is only a rough guide, since Reuss's and Voigt's bounds put the shear modulus between 31.0 and 43.8 GPa."]}, "run_times": {"this_calculation": ["Our DFT code, revPBE relaxation in a fixed cell for the elastic constants, 9 runs (48 atoms, 36 k-points, spin-polarised): from 36 s (3 steps) to 7.6 min (12 steps) on 16 vCPUs, summing to 33 min."]}}